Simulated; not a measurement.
{"material": "amorphous Al₅₂B₄₈ oxynitride with 49% N", "nominal_atomic_percent": {"Al": 23.58, "B": 21.77, "N": 26.78, "O": 27.87}, "how_its_cells_were_made": "The learned potential PET-MAD-S 1.6 cooled 6 melts of about 97 atoms (starting temperature 3400 to 4000 K) at 95 to 110 K/ps, with its pressure corrected to DFT's, to 45% of their starting temperature, and then to 300 K in a few ps. VASP, in r²SCAN+rVV10 without spin, then relaxed each glass's atoms and volume at 0 K. Springs kept the hot anions from pairing. So fast a quench leaves more disorder than a real glass has, and the composition may really crystallise or unmix.", "cell": "Number 5 of 6. One cell's values scatter about the glass's.", "atoms_in_the_cell": {"Al": 23, "B": 21, "N": 26, "O": 27}, "structure": {"method": "A learned potential's quench, last relaxed in r²SCAN+rVV10 by our DFT code.", "cubic_cell_side_angstrom": 10.169, "positions_angstrom": {"Al": [[4.32, 4.97, 4.18], [5.31, 2.98, 5.83], [7.53, 4.29, 5.16], [6.78, 4.41, 1.84], [8.39, 6.93, 2.58], [4.24, 4.68, 8.0], [7.51, 8.29, 5.36], [7.64, 2.34, 3.41], [6.56, 8.1, 8.47], [2.31, 9.58, 4.09], [1.13, 6.49, 1.81], [5.44, 1.15, 1.33], [9.23, 6.09, 7.45], [7.66, 0.69, 9.16], [9.41, 8.2, 10.05], [3.4, 9.19, 8.71], [3.62, 5.09, 1.15], [0.43, 1.85, 3.64], [4.97, 8.84, 6.0], [9.79, 1.06, 1.08], [5.19, 1.01, 8.28], [9.46, 5.45, 0.17], [7.42, 0.84, 6.06]], "B": [[6.88, 7.23, 0.85], [3.23, 2.08, 4.0], [1.1, 2.81, 9.85], [1.5, 3.8, 2.83], [5.71, 6.05, 6.22], [3.12, 2.28, 8.24], [2.84, 7.27, 5.29], [9.99, 10.17, 5.58], [4.14, 9.23, 1.65], [3.35, 0.64, 0.08], [0.87, 4.04, 8.36], [2.4, 1.99, 1.63], [0.68, 9.25, 2.15], [8.75, 8.78, 7.44], [5.07, 3.2, 2.91], [1.86, 5.54, 6.77], [9.36, 4.55, 3.01], [10.11, 8.19, 4.06], [8.8, 3.19, 10.01], [1.25, 7.87, 7.18], [3.33, 7.28, 2.9]], "N": [[5.71, 4.83, 5.43], [2.22, 2.51, 3.03], [8.75, 7.8, 4.13], [8.82, 9.81, 6.31], [8.29, 9.15, 8.83], [3.32, 0.95, 8.82], [4.87, 4.53, 2.38], [0.71, 5.12, 7.51], [4.41, 2.72, 7.52], [7.09, 2.42, 5.22], [9.6, 5.64, 2.09], [1.18, 2.06, 0.86], [4.33, 3.0, 4.22], [3.31, 6.51, 4.13], [7.97, 4.23, 3.34], [6.18, 2.48, 2.32], [1.9, 3.01, 8.64], [3.48, 9.41, 0.38], [8.68, 1.81, 10.04], [1.87, 6.9, 6.24], [5.06, 9.17, 7.81], [0.04, 9.48, 0.95], [10.13, 3.81, 9.59], [0.88, 7.98, 2.94], [3.65, 1.62, 1.13], [0.27, 3.76, 3.51]], "O": [[5.35, 9.7, 2.0], [0.52, 6.86, 0.18], [5.84, 7.29, 5.52], [5.41, 6.04, 7.54], [3.04, 4.86, 6.69], [0.61, 9.11, 5.01], [6.78, 6.28, 1.89], [6.37, 9.72, 5.3], [6.02, 0.9, 9.88], [9.04, 1.47, 2.76], [1.94, 8.68, 7.96], [3.14, 6.76, 1.65], [3.3, 8.61, 5.36], [8.38, 5.25, 6.24], [3.91, 4.87, 9.67], [3.48, 8.68, 2.85], [8.06, 7.93, 1.12], [7.95, 4.16, 0.42], [7.7, 7.76, 7.05], [6.86, 1.22, 7.65], [10.01, 7.8, 7.33], [1.19, 0.19, 2.9], [1.96, 4.74, 1.91], [0.17, 1.25, 5.26], [8.62, 6.35, 9.09], [6.06, 7.4, 10.0], [3.18, 0.88, 4.59]]}}, "density": {"method": "The volume that VASP's r²SCAN+rVV10 gave after the learned potential's quench.", "known_error": "It was 4% from the measured density (root mean square) in 45 oxide glasses and dense films.", "g_per_cm3": 2.6}, "thermal_conductivity": {"method": "Calculated by the harmonic theory of Allen and Feldman, in r²SCAN+rVV10 without spin, by our plane-wave PAW DFT code. That relaxed the cell's atoms again at its volume, to 0.003 eV/Å, and found its force constants by perturbation theory, at 500 eV and Γ. They were interpolated to 4×4×4 wavevectors, with the long-ranged forces of the Born charges. A mode's diffusivity sums its couplings to the others by the heat flux, and we gave that sum's delta function a Gaussian's standard deviation of 1.9 meV, which is four spacings of the lower half of the modes. The modes have Bose–Einstein statistics, and the structure is frozen at every temperature. Anharmonicity, the long free paths of sound waves, any electrons' heat and a film's interfaces are left out.", "known_error": "It usually reads low, and it failed its check on films. For about 55 bulk oxide glasses at room temperature, it gave a median 0.8 of the measured value, and 0.65 to 1.1 for eight in ten. About a quarter of those were measured as diffusivities, which we multiplied by our own heat capacities. For 19 oxide and nitride films the median was 0.8 too, but that range was 0.5 to 1.6, and it predicted the changes between one laboratory's films no better than assuming none. In–Zn and In–Ga–Zn oxides read 0.45 to 0.75, and no oxide of Hf or Zr could be checked. Other temperatures are nearly unchecked, and the cold values can be much lower still, as Si₃N₄'s was at 100 K.", "cautions": ["Some of these results are doubtful; see the notes after them."], "at_300_k_w_per_m_k": 1.07, "along_x_y_and_z_at_300_k_w_per_m_k": [1.05, 1.1, 1.05], "by_temperature_w_per_m_k": {"100 K": 0.428, "150 K": 0.658, "200 K": 0.834, "250 K": 0.966, "300 K": 1.07, "400 K": 1.2, "500 K": 1.29, "600 K": 1.34}, "notes_on_the_results": {"cautions": ["In this cell, halving or doubling the Gaussian changes the value at 100 K by 11%."]}}, "dielectric_response": {"method": "Perturbation theory in r²SCAN+rVV10 by our DFT code, on a shifted 2×2×2 mesh, with the ions' part from the harmonic modes at Γ. One soft mode can dominate that part in a cell.", "known_error": "These weren't themselves checked against measurements. In 356 oxide cells both constants were a median 2% above those of a method in VASP, whose static constant erred by about 25% against measured oxides. That one was 1.6 to 1.8 times too high for five of nine films with much La or Zr, and only 0.4 to 0.6 of the four highest measured constants, those of Nb₂O₅, SrTa₂O₆, LaLuO₃ and a bismuth borate.", "electronic_dielectric_constant": 3.14, "static_dielectric_constant": 6.77, "mean_born_charges_e": {"Al": 2.71, "B": 2.04, "N": -2.13, "O": -1.84}}, "run_times": ["r²SCAN+rVV10 relaxation, perturbation theory with a field and Allen–Feldman sums in our DFT code (97 atoms): 346 s on 16 vCPUs (AMD EPYC)."]}